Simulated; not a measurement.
{"formula": "SrAuGa2Sn", "space_group": "Imm2", "property": "optical response and colour of a metal", "method": {"name": "r²SCAN", "program": "dft", "known_error": "In our tests on 21 metals, its reflectance near 633 nm missed the measured one by 4 percentage points in the median, but by 19 to 28 in copper, TiN and AuAl₂, and in an earlier test by 38 in VN."}, "notes": ["The spectrum is that of independent particles, without local fields or spin–orbit coupling. The free electrons' damping isn't calculated, but taken as 0.1 eV. The transitions between bands are smeared by 0.1 eV, and their lifetimes, which would smooth peaks and dips, are left out.", "A reflectance is a flat surface's at normal incidence, and the colour is that of its mirror reflection in daylight. They and ε are means over polarisations. The film is free-standing and has that mean ε, and the sunlight is AM1.5G. The sphere is far smaller than the wavelength, and a value for a range is a mean over photon energy. The dip is the lowest clear local minimum from 390 to 750 nm, and its place is only rough.", "r²SCAN puts the filled d bands of Au too high, so any transitions from them begin too low, in a true metal by some tenths of an eV.", "The lowest plasmon is taken as the first energy at which ε₁ rises through zero with an ε₂ under 2, or under 5 if that zero is sharp. The strongest peak of energy loss can lie far higher. Over 8 eV ε₁ often grazes zero, so the plasmon can be many eV wide, and another zero could have counted. Its energy hasn't been tested against measurement.", "The remaining notes are on the crystal's structure and ground state.", "r²SCAN puts grey tin, the reference for Sn, about 0.1 eV per atom too far below white tin, the metal (against the real difference in Mehl et al., arXiv:2010.07168). So a metal's formation energy can be about 0.1 eV too high for each Sn atom, as our fit to measured intermetallics also finds, with a wide scatter. That changes its energy above the hull only where elemental Sn is a competing phase."], "structure": {"cell": {"a": 4.659, "b": 4.38, "c": 11.347}, "sites": [["Sr", "2a", 0, 0, 0], ["Au", "2a", 0, 0, 0.3825], ["Ga", "2a", 0, 0, 0.6044], ["Ga", "2b", 0, 0.5, 0.2427], ["Sn", "2b", 0, 0.5, 0.7517]], "relaxed_in": "r²SCAN", "starting_structure": "a calculated one from the Alexandria database"}, "values": {"unscreened_plasma_energy_of_free_electrons_eV": 4.73, "least_unscreened_plasma_energy_over_polarisations_eV": 4.11, "polarisation_of_plasmon_and_onset": "along b", "lowest_plasmon_eV": 12.4, "interband_onset_eV": null, "reflectance_percent": {"450 nm": 56, "550 nm": 54, "633 nm": 58, "650 nm": 59}, "permittivity_at_633_nm": {"ε1": -1.7, "ε2": 18}, "dip_in_reflectance": {"wavelength_nm": 520, "reflectance_percent": 53}, "interband_ε2": {"0.5 eV": 95, "0.75 eV": 49, "1 eV": 32, "1.25 eV": 18, "1.5 eV": 17, "2 eV": 18, "3 eV": 16, "5 eV": 5.0}, "plasmonic_quality_−ε1/ε2_at_633_nm": 0.09, "colour_CIELAB": {"L*": 79, "a*": 4, "b*": 0, "C*": 4}, "sunlight_absorbed_by_an_opaque_piece_percent": 38, "daylight_through_a_10_nm_film_percent": 24, "width_of_hyperbolic_range_eV": 0.0, "absorption_of_a_small_sphere_in_water_um2_per_um3": {"400 to 700 nm": 14, "700 to 1350 nm": 5.5}, "mean_interband_ε2_from_800_to_2500_nm": 37}, "ground_state": {"method": "r²SCAN", "program": "dft", "energy_above_hull_meV_per_atom": 14, "magnetic_order": "none"}, "notes_on_the_results": {"notes": ["The free electrons' plasma energy is 4.73 eV (4.6 along a, 5.4 along b and 4.1 along c). The plasmon is given for light polarised along b, where the crystal conducts best. That polarisation's ε₁ first rises through zero at 1.26 eV, but with an ε₂ of 18 that is too damped to count as a plasmon. The lowest zero that is sharp, or has little loss, is the plasmon at 12.40 eV.", "Up to 8 eV, the mean ε₂ of the transitions between bands has a local peak of 107 at 0.4 eV. For light polarised along b, the ε₂ of the transitions between bands is already over 1 at 0.3 eV, the lowest energy that is looked at, so no onset is given. A clear window, in which it stays under 1 just above the plasmon, is looked for only where the plasmon lies under 5 eV.", "At 633 nm, by axis, ε is −7.9 + 16i along a, −8.7 + 18i along b and 12 + 21i along c. Depending on the polarisation, it reflects 62% along a, 63% along b and 50% along c, a contrast of 13 points.", "The absorption of a small sphere of it in water has no strong, clear peak between 0.5 and 5 eV, but rises to 110 μm² per μm³ by 5 eV. The sphere's plasmon needs ε₁ near −3.5 and a small ε₂.", "From 1.27 eV to 2.66 eV, ε₁ is negative for one polarisation and positive for another. But to count as hyperbolic it has to be larger in size than ε₂ in both, and no such range is 0.05 eV wide. Within that stretch it comes nearest at 1.66 eV, where ε is −13 + 16i along a, −0.81 + 36i along b and 11 + 14i along c."]}, "run_times": {"this_property": ["r²SCAN single point with independent-particle optics (5 atoms, 480 k-points, 39 empty bands, k·p interpolation between the k-points): 18 min on 4 vCPUs (AMD EPYC)."]}}